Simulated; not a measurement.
{"formula": "LiRh2Si2", "space_group": "P4/mbm", "property": "orbital make-up of the electronic states", "method": {"name": "r²SCAN, with Löwdin's projections of the states", "program": "our DFT code", "known_error": "In our tests on 61 crystals, our DFT code and VASP agreed within 0.05 eV on a centre and 1 point on a share nine times in ten, but another choice of orbitals often changes a share by 10 to 60% of itself, and typically moves a centre by 0.1 eV, or by 0.3 for an early metal's d and 0.7 for a metal's p."}, "notes": ["Our DFT code projects the states on free atoms' orbitals, made orthogonal by Löwdin's method, and our own script averages over energy, so counts and shares are approximate.", "A shell's centre is the mean energy of the middle 80% of its filled states, over all its element's atoms, and its marks are the means around their 10% and 90% points. Its count includes its share of the bonds, so a formally empty shell has one too.", "Energies are from the Fermi level, and states are counted down to −12 eV, or −17 for Si 3p. A shell may have gaps between its marks, so its centre is a mean and needn't be a level. Weight in a distant band can pull a mark far out, and the centre too.", "Densities of states are of both spins, and are converged to about 5%, except beside narrow peaks and in dips. Those at the Fermi level are averaged over about 0.1 eV, so beside a steep edge they take in its tail.", "The rest of the states lies in shells that aren't named, such as most elements' outer s, or in no orbital, as between the atoms. Most metals' empty p shells aren't projected on, so their neighbours' counts and shares take in part of that weight."], "structure": {"cell": {"a": 6.988, "c": 2.737}, "sites": [["Li", "2a", 0, 0, 0], ["Rh", "4h", 0.1496, 0.6496, 0.5], ["Si", "4g", 0.3547, 0.8547, 0]], "relaxed_in": "r²SCAN", "starting_structure": "a calculated one from the Materials Project"}, "values": {"filled_shells": {"Rh 4d": {"electrons_per_atom": 8.5, "centre_eV": -3.76, "lower_mark_eV": -6.5, "upper_mark_eV": -1.7}, "Si 3p": {"electrons_per_atom": 2.8, "centre_eV": -4.85, "lower_mark_eV": -8.4, "upper_mark_eV": -1.5}}, "states_at_the_fermi_level_per_eV_per_atom": 0.21, "mean_states_per_eV_per_atom_in_ranges_from_the_fermi_level": {"−1.5 to 0 eV": 0.26, "−0.3 to 0 eV": 0.23, "0 to 0.3 eV": 0.21, "0 to 1.5 eV": 0.31}, "shares_at_the_fermi_level_percent": {"Rh 4d": 47, "Si 3p": 34, "the rest": 19}, "states_at_the_fermi_level_per_eV_per_atom_of_its_element": {"Rh 4d": 0.25, "Si 3p": 0.18}}, "ground_state": {"method": "r²SCAN", "program": "our DFT code", "energy_above_hull_meV_per_atom": 2, "magnetic_order": "none"}, "notes_on_the_results": {"notes": ["Within 1.5 eV of the Fermi level the density of states, per eV and atom and averaged over about 0.1 eV, is highest (0.42) at +1.40 eV. Within 1.5 eV of the Fermi level it is lowest (0.20) at +0.05 eV."]}, "run_times": {"this_property": ["Our DFT code, r²SCAN single point with density of states (10 atoms, 325 k-points, 2,400-point k-mesh for the density of states): 13 s on 16 vCPUs (AMD EPYC)."]}}